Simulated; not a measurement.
{"formula": "BaCuB2O5", "space_group": "C2", "property": "the electronic and static permittivities, Born charges and optical vibrations at Γ", "method": {"name": "the dielectric response, starting from the crystal as relaxed in HSE06", "program": "our DFT code", "run_in": "HSE06", "as_run": ["Our DFT code calculated the response to a field and the vibrations at Γ by perturbation theory in HSE06, for the relaxed crystal, in its magnetic order. The force constants come from a coarser k-mesh than usual, on which soft polar vibrations come out too soft."], "by_quantity": ["birefringence: HSE06, of the electrons alone, at long wavelengths; in size", "refractive index: HSE06, of the electrons alone, at long wavelengths"], "in_general": "Perturbation theory gives the electronic permittivity and, except in most magnets, the Born charges. Where it can't take the ground state's functional, another stands in. Harmonic vibrations give the ions' part. Against measurements, r²SCAN's electronic permittivity was typically 5% off (HSE06's 2%), at worst 31% high or 66% low, and the top frequency 3%. Across 120 crystals, r²SCAN's static permittivity was typically 4% off below 20, and 21% above. Our DFT code gives the electrons' response and force constants. A repeat uses VASP. Our own scripts take slopes where runs give only forces or Berry phases, impose symmetry and sum rules, find the modes, and apply Gonze and Lee's formulas."}, "notes": ["Our DFT code calculated the response to a field and the vibrations at Γ by perturbation theory in HSE06, for the relaxed crystal, in its magnetic order. The force constants come from a coarser k-mesh than usual, on which soft polar vibrations come out too soft."], "values": {"electronic_permittivity": 2.91, "static_permittivity": 8.2, "refractive_index": 1.704, "birefringence": 0.18, "lowest_optical_vibration_at_Γ_in_cm⁻¹": 87, "highest_vibration_at_Γ_without_the_longitudinal_shift_in_cm⁻¹": 1381, "highest_vibration_at_Γ_with_the_longitudinal_shift_in_cm⁻¹": 1496}, "structure": {"cell": {"a": 6.462, "b": 9.18, "c": 4.066, "beta": 96.28}, "sites": [["Ba", "2a", 0, 0, 0], ["Cu", "2b", 0, 0.5889, 0.5], ["B", "4c", 0.1796, 0.3045, 0.4059], ["O", "2b", 0, 0.2356, 0.5], ["O", "4c", 0.1878, 0.7235, 0.7514], ["O", "4c", 0.2166, 0.4478, 0.4698]], "relaxed_in": "HSE06", "starting_structure": "a measured one from the Crystallography Open Database"}, "notes_on_the_results": {"notes": ["Electronic permittivity ε∞, with the ions held: 3.16 along b, and from 2.55 to 3.01 in the plane of a and c, with a mean of 2.91. Well below the gap and above the vibrations, the mean gives a refractive index of 1.704, and the birefringence is 0.180.", "Born charges in e, as means over directions: Ba +2.66, Cu +1.93 (principal values +0.98, +2.35 and +2.45), B +2.10 (principal values +0.51, +2.68 and +3.13), O1 −1.69 (principal values −2.78, −1.55 and −0.75), O2 −1.79 (principal values −2.69, −1.45 and −1.22), O3 −1.76 (principal values −2.55, −1.60 and −1.13).", "Static permittivity, with the ions free and the cell held: 9.80 along b, and from 6.71 to 7.95 in the plane of a and c, with a mean of 8.15. Of the 5.25 that the ions add to the mean, 1.42 comes from the vibration at 87 cm⁻¹ (kinetic energy 53% Ba, 23% Cu and 20% O), 0.78 from that at 100 cm⁻¹ (50% Ba, 35% Cu and 12% O) and 0.62 from that at 128 cm⁻¹ (38% Ba, 29% O and 28% Cu). The polar vibrations' mean frequency, weighted by what each adds and taken over inverse squares, is 122 cm⁻¹.", "Optical vibrations at Γ, without the longitudinal shift, run from 87 to 1381 cm⁻¹, and number 24. The lowest one's kinetic energy is 53% Ba, 23% Cu and 20% O, and the highest one's 75% B and 25% O. With the field that a long polar wave brings, the highest frequency in any direction is 1496 cm⁻¹."]}, "run_times": {"this_calculation": ["Our DFT code, HSE06 DFPT Γ-point phonons with their ground state (9 atoms, 30 k-points, spin-polarised): 18 min on 16 vCPUs (AMD EPYC).", "Our DFT code, HSE06 single point (9 atoms, 45 k-points, spin-polarised): 65 s on 16 vCPUs (AMD EPYC).", "Our DFT code, HSE06 DFPT permittivity and Born charges with their ground state (9 atoms, 45 k-points, 128-point k-mesh for the field's response in a reduced basis, 3×3×3 k-mesh for the exact exchange in that response, spin-polarised): 85 min on 32 vCPUs (AMD EPYC).", "Together these used 50 vCPU-hours."]}}